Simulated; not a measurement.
{"formula": "ZrPd4Pt", "space_group": "Cmmm", "property": "electric field gradients and quadrupole couplings", "method": {"name": "r²SCAN", "program": "our DFT code", "known_error": "These runs use's own PAW data, which differ from the ground state's."}, "notes": ["The gradients are for atoms at rest. Vzz is the tensor's principal value of largest size. A coupling is the size of eQVzz/h, for the isotope's tabulated quadrupole moment Q (Stone, IAEA, INDC(NDS)-0833, 2021). A site's number counts its element's sites in the structure's order.", "Spin–orbit coupling is left out, which can move the gradients at and beside Pt. In our tests it moved some heavy elements' by next to nothing, and Bi's in Bi₂Se₃ by over half.", "We haven't compared a gradient at Pt with measurement, so the known error doesn't cover it."], "caution": "Some of these results are doubtful; see the notes after them.", "values": {"sites": {"Zr": {"Vzz_1e21_V_per_m2": -0.9, "asymmetry": 0.04, "isotope": "91Zr", "quadrupole_coupling_size_MHz": 3.84, "highest_NQR_line_MHz": 1.15}, "Pd1": {"Vzz_1e21_V_per_m2": -5.96, "asymmetry": 0.18, "isotope": "105Pd", "quadrupole_coupling_size_MHz": 95.1, "highest_NQR_line_MHz": 28.4}, "Pd2": {"Vzz_1e21_V_per_m2": -5.29, "asymmetry": 0.12, "isotope": "105Pd", "quadrupole_coupling_size_MHz": 84.3, "highest_NQR_line_MHz": 25.2}, "Pt": {"Vzz_1e21_V_per_m2": -20.4, "asymmetry": 0.16, "Vzz_axis": "along b"}}}, "structure": {"cell": {"a": 3.995, "b": 11.786, "c": 4.018}, "sites": [["Zr", "2a", 0, 0, 0], ["Pd", "4i", 0, 0.3356, 0], ["Pd", "4j", 0, 0.1678, 0.5], ["Pt", "2c", 0.5, 0, 0.5]], "relaxed_in": "r²SCAN", "starting_structure": "a guess, made by putting other elements into another crystal's structure, and relaxing or resizing it with learned potentials"}, "ground_state": {"method": "r²SCAN", "program": "our DFT code", "energy_above_hull_meV_per_atom": 0, "magnetic_order": "none"}, "notes_on_the_results": {"notes": ["By Löwdin's projections in our DFT code, Pt's d orbitals hold 9.02 electrons, and dxy + dx²−y² − (dxz + dyz)/2 − dz² is −0.06, with z along the axis of Vzz. These counts move charge from anions to cations, so they compare only between sites with like neighbours, and to about 0.03 electron. A positive imbalance makes Vzz more positive, but uneven p orbitals, which aren't counted, often outweigh it.", "The gradient at Pd1, Pd2 and Pt is what is left of large parts that cancel. In our repeats of gradients over 0.3 × 10²¹ V/m² that passed our other checks, our DFT code's and VASP's sizes differed by over a quarter at 3 of 36 sites of Pd.", "At Zr, Pd1 and Pd2, a coarser mesh of k-points may change the gradient by up to a quarter, or by 0.04 × 10²¹ V/m² where it is small."]}, "run_times": {"this_property": ["Our DFT code, r²SCAN single point with electric field gradients (6 atoms, 4,200 k-points): 2.4 min on 4 vCPUs (Intel Xeon).", "Our DFT code, r²SCAN single point with electric field gradients on a coarser k-mesh as a check (6 atoms, 1,944 k-points): 18 s on 4 vCPUs (Intel Xeon).", "Our DFT code, r²SCAN single point (6 atoms, 900 k-points): 27 s on 4 vCPUs (AMD EPYC).", "Together these used 13 vCPU-minutes."]}}